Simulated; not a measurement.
{"formula": "Rb2TiSi6O15", "space_group": "Cc", "property": "dielectric response", "method": {"name": "r²SCAN perturbation theory, at 0 K", "program": "dft", "known_error": "In our tests against measurements, in r²SCAN, electronic permittivities under 5, in transition metals' compounds, were typically 10% off (4 crystals), and static ones under 20 were 4% off (85, mostly measured at room temperature)."}, "notes": ["The indices and the reflectance, at normal incidence, hold well below the gap and above the vibrations, and the polarisability is by Clausius and Mossotti's relation. A single permittivity is a mean over directions, and the single index and the reflectance follow from the mean electronic permittivity. The principal indices are listed lowest first, and the birefringence is their spread.", "Tensors have x along a and y in the plane of a and b, and a Born tensor is that of the atom at its site's listed position, with a row for each direction of the field. An element's sites are numbered in the structure's order.", "The listed frequencies are harmonic, at Γ and transverse, with each degenerate set given once. Stability away from Γ wasn't calculated.", "The static permittivity is for a cell that keeps its shape, so it leaves out any part from a piezoelectric strain.", "The remaining notes are on the crystal's structure and ground state.", "In a wide-gap oxide of Ti, V, Nb, Ta, Mo or W, the gap in r²SCAN is typically 0 to 15% below the measured edge of absorption, by our tests."], "structure": {"cell": {"a": 12.765, "b": 7.346, "c": 15.123, "beta": 105.09}, "sites": [["Rb", "4a", 0, 0.1237, 0], ["Rb", "4a", 0.0167, 0.3682, 0.3319], ["Ti", "4a", 0.283, 0.2601, 0.9274], ["Si", "4a", 0.0578, 0.1787, 0.7673], ["Si", "4a", 0.2222, 0.4315, 0.5615], ["Si", "4a", 0.2359, 0.0743, 0.2778], ["Si", "4a", 0.2871, 0.0278, 0.5906], ["Si", "4a", 0.3242, 0.4488, 0.2665], ["Si", "4a", 0.4962, 0.1022, 0.0775], ["O", "4a", 0.0443, 0.3012, 0.6762], ["O", "4a", 0.0971, 0.4997, 0.5501], ["O", "4a", 0.1057, 0.0214, 0.2498], ["O", "4a", 0.1343, 0.2765, 0.8545], ["O", "4a", 0.2164, 0.2096, 0.556], ["O", "4a", 0.2374, 0.1405, 0.027], ["O", "4a", 0.2364, 0.2968, 0.2808], ["O", "4a", 0.2694, 0.4937, 0.9811], ["O", "4a", 0.2897, 0.0074, 0.1972], ["O", "4a", 0.2975, 0.4886, 0.6608], ["O", "4a", 0.2981, 0.02, 0.8716], ["O", "4a", 0.3355, 0.3819, 0.8336], ["O", "4a", 0.4148, 0.0625, 0.5914], ["O", "4a", 0.4369, 0.2398, 0.9991], ["O", "4a", 0.441, 0.3445, 0.2892]], "relaxed_in": "r²SCAN", "starting_structure": "a measured one from the Crystallography Open Database"}, "values": {"static_permittivity": 7.44, "electronic_permittivity": 2.64, "ionic_permittivity": 4.8, "refractive_index": 1.62, "principal_refractive_indices": [1.612, 1.62, 1.641], "birefringence": 0.029, "reflectance_below_the_gap": 0.057, "electronic_polarisability_Å3_per_formula_unit": 28.9, "static_permittivity_tensor": [[7.49, 0, 0.03], [0, 7.12, 0], [0.03, 0, 7.71]], "electronic_permittivity_tensor": [[2.6, 0, 0.01], [0, 2.62, 0], [0.01, 0, 2.69]], "born_charges_e": [{"site": "Rb1", "mean": 1.26, "tensor": [[1.38, 0.15, 0.02], [0.15, 1.32, 0.04], [0, 0.04, 1.07]]}, {"site": "Rb2", "mean": 1.25, "tensor": [[1.44, 0.12, -0.05], [0.12, 1.19, -0.01], [-0.03, -0.01, 1.13]]}, {"site": "Ti", "mean": 5.03, "tensor": [[4.71, -0.21, 0.02], [0.29, 5.0, -0.43], [0.05, 0.41, 5.39]]}, {"site": "Si1", "mean": 3.41, "tensor": [[3.72, -0.05, 0.66], [0.16, 2.8, -0.19], [0.25, -0.15, 3.71]]}, {"site": "Si2", "mean": 3.54, "tensor": [[3.38, -0.09, -0.25], [0.83, 3.57, -0.63], [-0.16, -0.16, 3.68]]}, {"site": "Si3", "mean": 3.36, "tensor": [[2.94, 0.3, -0.26], [0.13, 3.64, -0.73], [-0.33, -0.19, 3.48]]}, {"site": "Si4", "mean": 3.39, "tensor": [[2.85, -0.39, -0.43], [-0.53, 3.56, 0.21], [-0.04, 0.57, 3.76]]}, {"site": "Si5", "mean": 3.58, "tensor": [[3.19, -0.68, -0.1], [0.18, 3.78, 0.29], [-0.07, 0.48, 3.78]]}, {"site": "Si6", "mean": 3.37, "tensor": [[3.67, -0.36, 0.53], [-0.06, 2.79, 0.08], [0.35, -0.08, 3.66]]}, {"site": "O1", "mean": -1.9, "tensor": [[-1.25, 0.1, -0.38], [-0.01, -1.47, 0.86], [-0.1, 0.96, -2.96]]}, {"site": "O2", "mean": -1.79, "tensor": [[-2.84, -0.19, 0.08], [-0.37, -1.3, 0.19], [0.04, 0.1, -1.24]]}, {"site": "O3", "mean": -1.69, "tensor": [[-2.03, -0.54, -0.18], [-0.46, -1.75, 0.14], [-0.12, 0.08, -1.27]]}, {"site": "O4", "mean": -1.97, "tensor": [[-2.44, -0.08, -1.18], [-0.11, -1.22, -0.2], [-1.16, -0.27, -2.24]]}, {"site": "O5", "mean": -1.85, "tensor": [[-1.3, 0.5, -0.03], [0.4, -3.03, 0.27], [-0.05, 0.11, -1.22]]}, {"site": "O6", "mean": -1.95, "tensor": [[-1.46, -0.26, 0.44], [-0.3, -1.95, 1.03], [0.45, 1.08, -2.45]]}, {"site": "O7", "mean": -1.79, "tensor": [[-1.44, -0.42, 0.12], [-0.57, -2.79, 0.1], [0.11, -0.01, -1.15]]}, {"site": "O8", "mean": -2.02, "tensor": [[-1.5, 0.55, 0.53], [0.68, -2.63, -1.06], [0.58, -1.03, -1.94]]}, {"site": "O9", "mean": -1.86, "tensor": [[-1.46, 0.11, 0.83], [0.02, -1.25, -0.06], [0.8, -0.3, -2.88]]}, {"site": "O10", "mean": -1.88, "tensor": [[-1.16, -0.17, -0.21], [-0.16, -1.33, -0.31], [-0.27, -0.47, -3.16]]}, {"site": "O11", "mean": -1.91, "tensor": [[-1.19, 0.22, 0.05], [0.13, -2.45, -1.02], [0, -1.09, -2.09]]}, {"site": "O12", "mean": -2.07, "tensor": [[-1.62, -0.66, 0.76], [-0.55, -2.2, 1.15], [0.67, 1.09, -2.38]]}, {"site": "O13", "mean": -1.68, "tensor": [[-2.25, 0.27, 0.04], [0.36, -1.55, -0.11], [0, -0.17, -1.24]]}, {"site": "O14", "mean": -1.94, "tensor": [[-2.32, 0.37, -0.94], [0.27, -1.39, 0.43], [-0.95, 0.48, -2.12]]}, {"site": "O15", "mean": -1.89, "tensor": [[-3.03, 0.64, -0.06], [0.56, -1.36, -0.03], [-0.01, -0.07, -1.29]]}], "infrared_active_frequencies_cm-1": [26, 46, 48, 50, 53, 56, 59, 63, 64, 72, 73, 78, 78, 83, 87, 91, 95, 97, 109, 110, 130, 133, 136, 139, 155, 161, 163, 172, 174, 181, 192, 206, 210, 224, 228, 230, 239, 241, 242, 247, 253, 259, 274, 275, 276, 280, 285, 293, 302, 307, 313, 317, 322, 323, 328, 337, 340, 341, 348, 351, 355, 359, 360, 366, 367, 370, 380, 383, 397, 403, 405, 409, 414, 417, 424, 428, 438, 451, 451, 477, 478, 492, 493, 493, 504, 509, 517, 523, 529, 532, 540, 549, 562, 601, 606, 608, 615, 646, 649, 667, 671, 729, 730, 763, 763, 783, 786, 793, 794, 799, 802, 954, 955, 958, 958, 970, 973, 973, 975, 983, 987, 988, 994, 995, 1019, 1020, 1037, 1038, 1076, 1077, 1082, 1105, 1106, 1114, 1117, 1122, 1128, 1142, 1145, 1168, 1237], "permittivity_that_each_adds": [0.02, 0.06, 0.06, 0.02, 0.39, 0.03, 0.0, 0.01, 0.01, 0.13, 0.11, 0.05, 0.32, 0.12, 0.23, 0.22, 0.05, 0.01, 0.01, 0.0, 0.0, 0.0, 0.0, 0.01, 0.01, 0.02, 0.0, 0.0, 0.0, 0.0, 0.0, 0.02, 0.0, 0.0, 0.0, 0.0, 0.04, 0.02, 0.05, 0.0, 0.03, 0.02, 0.06, 0.0, 0.0, 0.03, 0.01, 0.03, 0.06, 0.02, 0.01, 0.3, 0.05, 0.04, 0.05, 0.01, 0.1, 0.0, 0.05, 0.02, 0.05, 0.01, 0.08, 0.06, 0.01, 0.06, 0.07, 0.0, 0.02, 0.02, 0.0, 0.03, 0.01, 0.05, 0.0, 0.07, 0.07, 0.01, 0.03, 0.08, 0.02, 0.02, 0.05, 0.0, 0.01, 0.02, 0.03, 0.01, 0.08, 0.02, 0.05, 0.0, 0.01, 0.0, 0.0, 0.0, 0.0, 0.0, 0.01, 0.06, 0.01, 0.01, 0.01, 0.0, 0.0, 0.01, 0.0, 0.0, 0.02, 0.0, 0.0, 0.01, 0.1, 0.0, 0.01, 0.14, 0.07, 0.0, 0.01, 0.0, 0.03, 0.0, 0.0, 0.11, 0.01, 0.02, 0.01, 0.03, 0.01, 0.01, 0.01, 0.0, 0.0, 0.0, 0.01, 0.0, 0.0, 0.01, 0.0, 0.05, 0.0], "other_optical_frequencies_cm-1": [], "highest_polar_longitudinal_frequency_cm-1": 1238}, "ground_state": {"method": "r²SCAN", "program": "dft", "energy_above_hull_meV_per_atom": 0, "magnetic_order": "none"}, "notes_on_the_results": {"notes": ["Of the 4.80 that the ions add to the mean permittivity, 0.39 comes from the vibration at 53 cm⁻¹ (kinetic energy 68% Rb and 19% O). The polar vibrations' mean frequency, weighted by what each adds and taken over inverse squares, is 109 cm⁻¹. That leaves out those under 48 cm⁻¹, which together add only 0.08.", "The lowest optical vibration's kinetic energy is 43% Rb, 38% O and 19% Si, and the highest one's 72% O and 28% Si."]}, "run_times": {"this_property": ["r²SCAN DFPT Γ-point phonons, permittivity and Born charges with their ground state (48 atoms, 15 k-points, further k-points of its own for the field's response): 6.0 min on 16 vCPUs (Intel Xeon)."]}}